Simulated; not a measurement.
{"film": "amorphous In₂O₃ (in cells of 150 atoms)", "defect": "a proton", "series": "Protons in whole cells of amorphous oxides, from film to film", "method": "Plane-wave PAW DFT in our DFT code, at the one k-point (¼, ¼, ¼) and at the film's own fixed lattice. r²SCAN found the structures, with the middle of a smooth cutoff at 330 eV in the searches and then at 540 eV. HSE06, DD-PBE0 and HISS are single points at those structures, at 510 eV. DD-PBE0 has 1/ε∞ = 0.238 of exact exchange, by the film's calculated ε∞, and HISS is a double range-separated hybrid. An even number of electrons was relaxed without spin, and then tested for a lower magnetic state in r²SCAN, but not in the hybrids. \"HSE06, relaxed\" has each structure converged again in HSE06. The search alone was at the k-point (½, ½, ½). A site is named by the metals about its O in the perfect film. The proton was relaxed from three starts on every O, and from more on the lower ones, with no anneal of the film. The hydride was relaxed in holes throughout the cell, and again about the lowest. A minimum or a hop wasn't kept if its atoms that move over 0.5 Å are 20 or more, and form a chain across the cell, and so join their own images. A glass can relax for good when it's disturbed. So at low or limiting minima the defect was undone and the film relaxed, and any gain of over 0.05 eV was added back there, and at each minimum that is nearer to that film than to the first. That test can miss a gain, so a low site may still owe some of its depth to one. It can also find a gain that a form hadn't taken, which puts that form too high. At −1, H was also searched throughout the cell as a hydroxyl beside two electrons that metals trap, mostly by drawing two metals together as the O between them made way, or by making room for a lone pair on any Sn, Sb or Ge. That search was at (¼, ¼, ¼), and passed over any form whose undoing left the glass itself lower. Each such form has its own correction for images. It had no hops, so how fast it arises is unknown. Hops between those minima were then tried in rounds, the likeliest to carry the flow first, by nudged elastic bands or from guessed saddles, and each saddle was converged and relaxed down both sides. It gets the lesser of their gains, and lies no lower than either. A converged elastic band also joins its own ends, at its top, and a low one that failed to was run longer, with twice the images. A band can step over a narrow saddle or a gain, or pass through a minimum or a hop that spans the cell, and so may join its ends too low. The search paired only minima whose O lie within 3.5 Å in the perfect film, and tried at most two hops between two O. But the film can shift two O together, so a last stage also allowed pairs whose O lie further apart, and any hop that was guessed to be low. It tried those that were likely to lower the way across, in up to six rounds. The long-range barrier is the top of the lowest way that was found from a site to its own periodic image, over the cell's lowest site, without the zero-point energy. The diffusivity D is that of one defect in equilibrium on the whole periodic network, as the mean of three axes. The search aims at the lowest way in any direction, so D is often that of one channel, which repeats from cell to cell. Rates are from harmonic transition-state theory with quantum modes and no thermal expansion, times Skodje and Truhlar's tunnelling factor for a parabolic barrier. A prefactor is one saddle's rate divided by exp(−barrier/kT), so it includes the zero-point energy, which the barrier leaves out. Every method's rate has r²SCAN's prefactor, in which any other mode within 15 cm⁻¹ of zero counts as 15. The modes are the whole cell's, at the search's settings. A site's share of the time includes its vibrations' free energy, and a rate from the lowest site counts only for that site's share. Only the sites and saddles that matter most were converged at 540 eV, and have their own hybrids and modes. The rest keep the search's energies, moved as those moved on average, though a hybrid can reorder them by a few tenths of an eV. A linear fit of ours, of the hybrids' energies to interatomic distances, then picked any further minima of charge +1 that a hybrid might put under the lowest, and up to three of those were converged too. One was passed over if it lay in another relaxed film, or if its own or a neighbour's undoing showed a gain in r²SCAN, or by that fit one of over half its depth in a hybrid. No value is the fit's. It also picked saddles to converge, where their assumed heights made a hybrid's way across seem too low or too high. A step's free energy is never taken as lower than that of either end. Where unconverged minima more than halved D in that way, the weightiest were converged too. A missed hop would make D too low, and a missed deeper site too high. A real film also has rarer and deeper sites than one cell, and other defects that trap, so fewer defects should move more slowly there. A formation energy has the Fermi level at the same method's conduction edge, with the atoms at rest, counts O from ½O₂ and H from ½H₂, and has Kumagai and Oba's correction for a charge's images, as the mean over the cell's converged structures at that charge. The level is the Fermi level at which the lowest forms that were found at the two charges tie, wherever they lie in the cell. It's counted from that edge, so one in the gap is negative. D at the edge is for the Fermi level at the conduction edge, if the proton freely becomes the cell's lowest hydride or, where that was searched, its lowest hydroxyl beside two trapped electrons, which are assumed not to move. It counts H's own three modes in each. A hydride can in fact hop, which may raise it by several decades where the (+1/−1) level is in the gap, while a lower form at −1 would lower it. A metal counts as bonded to O and to H within 2.65 and 2.45 Å for In. A bond to O is broken or made if it passes that by 0.15 Å on both sides.", "film's_making": "The film is modelled by 6 cubic and periodic cells of 150 atoms, with no surface and no hydrogen of their own. They're fully oxidised (In at +3), so no cation dopes them, and they have no carriers. A learned potential cooled each from a melt, at 30 K/ps from 1,900 to 700 K, at no pressure. 6 more of this film's cells were dropped for beginning to crystallise. r²SCAN relaxed the cells to zero pressure, though a cube keeps a shear stress, mostly of 1 to 2 GPa, and aged them: it put a vacancy (neutral, and +2) or a proton at each O, or a hydride beside each metal atom, relaxed, undid that and relaxed again, and kept forms that were over 0.04 eV lower with no O–O or metal–metal bond. A wider search can still find lower ones. A sputtered or ALD film isn't made so, and its structure may differ.", "known_errors": "The following tests are of the same methods in amorphous In–Ga–Zn oxides, and not in this film. In six cells of different compositions, r²SCAN's search went on with more starts at every O and about 70% more hops, but within its limits on which minima it pairs. That moved the barrier by at most 0.04 eV (3%), and D at 300 °C by at most 0.4 of a decade. An anneal by a learned potential, of 32 ps at up to 900 K, then led to a deeper site in two, by 0.12 and 0.18 eV (9 and 15% of the barrier, and about a decade in D), or in all six, by up to 0.5, if changes that span the cell count. In 14 cells the lowest site and the two weightiest saddles were converged again in a cell eight times as large, in r²SCAN at the lower cutoff and with no new search. The heights of 27 saddles moved by 0.12 eV (root mean square; 9% of the mean barrier), and by up to 0.3, while 1 didn't converge. None of those cells was of lowered density. Some of a site's depth in a hybrid may be a gain of the film's that r²SCAN lacks. The remaining tests were of single hops in such films. At the full cutoff and with opposite finite differences, 12 hops' r²SCAN prefactors moved by 0.08 of a decade (root mean square; 20%), but the harmonic approximation itself wasn't tested. At the same structures, 31 r²SCAN barriers differed in VASP by 0.05 eV (root mean square; 6%). Against the RPA at the same structures, 36 barriers of defects with H were on average 12% lower in r²SCAN, and 7 to 8% in HSE06 and DD-PBE0, while HISS's scattered by 12%. For 24 of bare vacancies, the root mean square difference was 5% in HSE06 and DD-PBE0, 10% in r²SCAN and 14% in HISS.", "lab_check": "Nothing that this method gives for defects in this film has been checked against measurements. Against six measured amorphous oxides with Sn or Mg, HSE06's gaps were on average 31% too narrow, and HISS's and DD-PBE0's 12 and 15% off (root mean squares). What follows is of the same method in oxides of In, Ga and Zn alone. For H⁺ in crystalline In₂O₃, HSE06's diffusivity at 450 °C was 6 times the measured one, within our bar of 30 times, but its activation energy was 44% (0.21 eV) too high, which misses our bar of 25%. In amorphous InGaZnO₄, HSE06's diffusivity (a geometric mean of eight cells) was off from four measured ones by a factor of 12 (from the logarithms' root mean square), within the bar of 30, being about 12 times too low at 100 °C and 19 times too high at 400. Its activation energy was 54% (0.44 eV) over the slope through those four, which misses the bar of 25%, and the other methods' were 46 to 68% over. The search was widened after the first comparison, in which HSE06 had a factor of 14 and 61%. The four are from one study, by way of a later paper's figure, of films rich in H whose ratio we took to be 1:1:1, and don't lie on one line: deuterium's slope up to 200 °C is 0.89 eV, and H's from 300 °C is 1.29. In crystalline ZnO, where we set no bar as measured slopes disagree, HSE06's diffusivity at 300 °C was about 85 times two measured ones, which traps may lower. Models of films' anneals and transistors' drift that were built on like calculations have missed their tests against measurements.", "cell": {"name": "cell 4", "atoms": "In60 O90", "side_Å": 12.58, "film's_density_g/cm³": 7.01, "defects_per_cm³": "5e+20"}, "search": "408 relaxations and 377 tried hops (17 of them in the last stage) gave 322 minima and 276 saddles that were kept. Of those, 5 sites and 19 tops were converged at 540 eV and kept, which in r²SCAN at 300 °C have 98% of the defect's time and 83% of the resistance. The main ones are given.", "lowest_sites": [{"site": "O 61 (In3)", "hydrogen": [{"nearest_O_Å": 1.016, "next_O_Å": 1.5, "between_those_O_Å": 2.52, "nearest_O's_metals": "In at 2.12 Å (6 O), In at 2.16 Å (5 O), In at 2.41 Å (6 O)", "Bader_charge_e": 0.63}], "film's_change": {"furthest_move": "O by 0.54 Å", "move_over_0.5_Å": "2 O", "bonds_broken": "1 In–O", "bonds_made": "1 In–O"}, "over_the_lowest_eV": {"r²SCAN": 0.0, "HSE06": 0.0, "DD-PBE0": 0.0, "HISS": 0.0, "HSE06, relaxed": 0.0}, "share_of_the_defect's_time_in_r²SCAN": {"100 °C": "19%", "400 °C": "9%"}}, {"site": "O 61 (In3)", "hydrogen": [{"nearest_O_Å": 1.016, "next_O_Å": 1.52, "between_those_O_Å": 2.53, "nearest_O's_metals": "In at 2.12 Å (6 O), In at 2.16 Å (5 O), In at 2.42 Å (6 O)", "Bader_charge_e": 0.63}], "film's_change": {"furthest_move": "In by 0.34 Å"}, "over_the_lowest_eV": {"r²SCAN": 0.02, "HSE06": 0.08, "DD-PBE0": 0.07, "HISS": 0.14, "HSE06, relaxed": 0.0}, "share_of_the_defect's_time_in_r²SCAN": {"100 °C": "57%", "400 °C": "30%"}, "notes": ["Converging it again in HSE06 moved an atom by 0.5 Å, to the same structure as another site, so the two count once in relaxed HSE06."]}, {"site": "O 77 (In3)", "hydrogen": [{"nearest_O_Å": 0.998, "next_O_Å": 1.73, "between_those_O_Å": 2.72, "nearest_O's_metals": "In at 2.11 Å (5 O), In at 2.26 Å (6 O), In at 2.36 Å (6 O)", "Bader_charge_e": 0.62}], "film's_change": {"furthest_move": "O by 0.23 Å"}, "over_the_lowest_eV": {"r²SCAN": 0.07, "HSE06": 0.18, "DD-PBE0": 0.16, "HISS": 0.3, "HSE06, relaxed": 0.17}, "share_of_the_defect's_time_in_r²SCAN": {"100 °C": "18%", "400 °C": "26%"}}, {"site": "O 122 (In3)", "hydrogen": [{"nearest_O_Å": 0.972, "next_O_Å": 2.44, "between_those_O_Å": 3.4, "nearest_O's_metals": "In at 2.28 Å (6 O), In at 2.31 Å (6 O), In at 2.41 Å (6 O)", "Bader_charge_e": 0.57}], "film's_change": {"furthest_move": "O by 0.28 Å"}, "over_the_lowest_eV": {"r²SCAN": 0.16, "HSE06": 0.25, "DD-PBE0": 0.24, "HISS": 0.35, "HSE06, relaxed": 0.24}, "share_of_the_defect's_time_in_r²SCAN": {"100 °C": "5%", "400 °C": "28%"}}], "lowest_way_across_in_r²SCAN": {"steps": 14, "sites": "O 62 (In3), O 111 (In4), O 103 (In4), O 107 (In4), O 136 (In4), O 123 (In3), O 62 (In3)"}, "limiting_steps": [{"step": "the proton turns on its O", "top": "a saddle", "sites": ["In4"], "H_moves_Å": 2.11, "film's_change": {"furthest_move": "O by 0.33 Å"}, "hydrogen": [{"nearest_O_Å": 0.958, "next_O_Å": 2.32, "between_those_O_Å": 2.89, "nearest_O's_metals": "In at 2.08 Å (5 O), In at 2.18 Å (6 O)", "Bader_charge_e": 0.53}], "atoms_within_3.5_Å_of_the_moving_H_xyz": "H 0.00 0.00 0.00; O 0.94 0.06 -0.17; O -1.41 -0.33 -1.82; In -1.73 -1.61 -0.07; O -0.76 -0.86 2.30; In 1.87 -1.75 0.30; In 1.36 2.20 -0.12; In -2.11 1.43 -0.90; O -2.76 0.16 0.57; O -0.81 2.75 0.21; O 0.05 -2.82 0.54; O 1.05 2.08 2.08; O 1.08 1.95 -2.23; In 0.93 0.20 3.20; O 2.67 -0.57 2.01", "imaginary_wavenumber_cm⁻¹": 648, "over_the_lowest_site_eV": {"r²SCAN": 1.22, "HSE06": 1.28, "DD-PBE0": 1.28, "HISS": 1.41, "HSE06, relaxed": 1.26}, "prefactor_from_r²SCAN's_lowest_site_THz": {"100 °C": 64.0, "200 °C": 66.0, "300 °C": 71.0, "400 °C": 76.0}, "share_of_the_network's_resistance_in_r²SCAN": {"100 °C": "37%", "400 °C": "15%"}}, {"step": "the proton turns on its O", "top": "a saddle", "sites": ["In4"], "H_moves_Å": 2.61, "film's_change": {"furthest_move": "O by 0.67 Å", "move_over_0.5_Å": "1 O", "bonds_broken": "1 In–O", "bonds_made": "2 In–O"}, "hydrogen": [{"nearest_O_Å": 0.963, "next_O_Å": 2.31, "between_those_O_Å": 3.2, "nearest_O's_metals": "In at 2.13 Å (5 O), In at 2.19 Å (5 O)", "Bader_charge_e": 0.54}], "atoms_within_3.5_Å_of_the_moving_H_xyz": "H 0.00 0.00 0.00; O 0.96 0.02 0.04; O -2.09 0.57 0.80; In -1.98 -1.26 -0.15; O -1.50 0.04 -1.82; In 1.16 2.14 0.12; O -0.32 -2.41 0.81; In 1.53 -2.09 -0.19; In -2.14 1.80 -0.82; O 1.14 2.26 -1.96; O -0.89 -0.54 3.05; O 1.06 -1.41 -2.74; O -0.81 3.15 0.29; O 0.94 2.38 2.23", "imaginary_wavenumber_cm⁻¹": 574, "over_the_lowest_site_eV": {"r²SCAN": 1.2, "HSE06": 1.2, "DD-PBE0": 1.2, "HISS": 1.25, "HSE06, relaxed": 1.17}, "prefactor_from_r²SCAN's_lowest_site_THz": {"100 °C": 22.0, "200 °C": 25.0, "300 °C": 28.0, "400 °C": 31.0}, "share_of_the_network's_resistance_in_r²SCAN": {"100 °C": "22%", "400 °C": "8%"}}, {"step": "the proton moves to another O", "top": "a saddle", "sites": ["In4", "In3"], "H_moves_Å": 2.07, "film's_change": {"furthest_move": "O by 0.39 Å", "bonds_broken": "1 In–O"}, "hydrogen": [{"nearest_O_Å": 1.224, "next_O_Å": 1.28, "between_those_O_Å": 2.4, "nearest_O's_metals": "In at 2.13 Å (5 O), In at 2.18 Å (5 O), In at 2.32 Å (5 O)", "Bader_charge_e": 0.59}], "atoms_within_3.5_Å_of_the_moving_H_xyz": "H 0.00 0.00 0.00; O -0.02 -0.68 -1.02; O 0.51 1.00 0.62; In 0.24 1.35 -1.60; O 0.49 -1.77 1.42; In 1.81 -1.59 -0.28; O -1.71 1.89 -1.06; In 0.81 0.00 2.71; O -2.55 0.14 1.49; In -1.87 -1.79 1.88; In -1.69 -1.97 -1.99; In 0.07 2.85 1.64; In -3.30 0.56 -0.35; O 3.36 -0.23 -0.43; O -2.19 -2.73 -0.09", "imaginary_wavenumber_cm⁻¹": 1312, "over_the_lowest_site_eV": {"r²SCAN": 1.22, "HSE06": 1.28, "DD-PBE0": 1.27, "HISS": 1.4, "HSE06, relaxed": 1.26}, "prefactor_from_r²SCAN's_lowest_site_THz": {"100 °C": 1500.0, "200 °C": 430.0, "300 °C": 230.0, "400 °C": 160.0}, "share_of_the_network's_resistance_in_r²SCAN": {"100 °C": "5%", "400 °C": "11%"}}, {"step": "the proton moves to another O", "top": "a saddle", "sites": ["In4", "In4"], "H_moves_Å": 2.0, "film's_change": {"furthest_move": "In by 0.48 Å", "bonds_made": "1 In–O"}, "hydrogen": [{"nearest_O_Å": 1.21, "next_O_Å": 1.22, "between_those_O_Å": 2.42, "nearest_O's_metals": "In at 2.11 Å (6 O), In at 2.18 Å (5 O)", "Bader_charge_e": 0.57}], "atoms_within_3.5_Å_of_the_moving_H_xyz": "H 0.00 0.00 0.00; O 0.00 -0.36 -1.16; O 0.20 0.35 1.15; In 1.94 0.40 -0.78; In -1.08 -1.55 1.45; In -2.03 0.38 -1.41; O -1.49 2.19 -0.43; O 2.31 -1.68 -0.07; O -2.58 -1.23 -0.12; In -1.44 1.94 1.72; O -0.50 -3.17 0.00; O -2.10 0.06 2.50; In 1.71 1.68 2.37; O 0.67 -2.34 2.36; In 1.16 -3.00 -1.16; O 1.78 2.21 -1.92; O 3.00 1.74 0.46", "imaginary_wavenumber_cm⁻¹": 890, "over_the_lowest_site_eV": {"r²SCAN": 1.24, "HSE06": 1.31, "DD-PBE0": 1.31, "HISS": 1.46, "HSE06, relaxed": 1.3}, "prefactor_from_r²SCAN's_lowest_site_THz": {"100 °C": 4300.0, "200 °C": 2100.0, "300 °C": 1400.0, "400 °C": 1000.0}, "share_of_the_network's_resistance_in_r²SCAN": {"100 °C": "5%", "400 °C": "8%"}, "sets_the_barrier_in": ["HISS"]}, {"step": "the proton turns on its O", "top": "a saddle", "sites": ["In3"], "H_moves_Å": 2.11, "film's_change": {"furthest_move": "In by 1.10 Å", "move_over_0.5_Å": "1 In and 2 O", "bonds_broken": "4 In–O", "bonds_made": "3 In–O"}, "hydrogen": [{"nearest_O_Å": 0.987, "next_O_Å": 1.86, "between_those_O_Å": 2.67, "nearest_O's_metals": "In at 2.17 Å (5 O), In at 2.22 Å (6 O)", "Bader_charge_e": 0.58}], "atoms_within_3.5_Å_of_the_moving_H_xyz": "H 0.00 0.00 0.00; O 0.02 -0.98 0.15; O -0.30 1.18 -1.41; In -1.85 -0.82 -1.05; In 2.12 -0.88 -0.38; O -0.20 1.81 1.63; In 1.12 2.48 -0.18; O 2.54 1.05 0.26; O -2.70 0.85 -0.02; In -1.98 0.64 2.05; O 1.67 -1.02 -2.46; O -2.16 -1.42 1.97; In 0.99 1.02 -3.15; In -2.03 2.70 -0.84; O 1.17 -1.05 3.11", "imaginary_wavenumber_cm⁻¹": 204, "over_the_lowest_site_eV": {"r²SCAN": 1.28, "HSE06": 1.47, "DD-PBE0": 1.45, "HISS": 1.71, "HSE06, relaxed": 1.46}, "prefactor_from_r²SCAN's_lowest_site_THz": {"100 °C": 7400.0, "200 °C": 7000.0, "300 °C": 7000.0, "400 °C": 7200.0}, "share_of_the_network's_resistance_in_r²SCAN": {"100 °C": "5%", "400 °C": "2%"}, "sets_the_barrier_in": ["r²SCAN"]}, {"step": "the proton moves to another O", "top": "a saddle", "sites": ["In4", "In4"], "H_moves_Å": 1.71, "film's_change": {"furthest_move": "In by 0.41 Å", "bonds_broken": "1 In–O", "bonds_made": "1 In–O"}, "hydrogen": [{"nearest_O_Å": 1.17, "next_O_Å": 1.25, "between_those_O_Å": 2.42, "nearest_O's_metals": "In at 2.10 Å (6 O), In at 2.15 Å (5 O), In at 2.23 Å (5 O)", "Bader_charge_e": 0.59}], "atoms_within_3.5_Å_of_the_moving_H_xyz": "H 0.00 0.00 0.00; O -0.79 -0.37 -0.78; O 0.70 0.48 0.92; In -0.85 1.77 -0.93; In 0.86 -1.69 1.14; O 1.69 -1.72 -0.77; O -2.19 1.15 0.80; In -2.73 -0.83 0.22; In -0.34 1.93 2.18; O 0.42 1.41 -2.54; O -1.53 -2.13 1.40; In 2.28 -0.18 -2.06; In -1.08 -1.23 -2.67; O -0.18 3.21 0.37; In 3.02 1.00 0.96; O 2.66 1.73 -0.99", "imaginary_wavenumber_cm⁻¹": 796, "over_the_lowest_site_eV": {"r²SCAN": 1.33, "HSE06": 1.35, "DD-PBE0": 1.35, "HISS": 1.42, "HSE06, relaxed": 1.34}, "prefactor_from_r²SCAN's_lowest_site_THz": {"100 °C": 340.0, "200 °C": 180.0, "300 °C": 120.0, "400 °C": 96.0}, "share_of_the_network's_resistance_in_r²SCAN": {"100 °C": "0%", "400 °C": "1%"}, "sets_the_barrier_in": ["HSE06", "DD-PBE0", "HSE06, relaxed"]}], "long-range_barrier_eV": {"r²SCAN": 1.28, "HSE06": 1.35, "DD-PBE0": 1.35, "HISS": 1.46, "HSE06, relaxed": 1.34}, "its_range_across_methods": {"eV": 0.18, "percent_of_their_mean": 13}, "that_barrier_plus_the_lowest_site's_formation_energy_eV": {"r²SCAN": -0.48, "HSE06": -0.41, "DD-PBE0": -0.14, "HISS": -0.08, "HSE06, relaxed": -0.39}, "level_(+1/−1)_between_the_lowest_forms,_with_H⁻_alone_at_−1,_from_the_conduction_edge_eV": {"r²SCAN": 1.62, "HSE06": 1.57, "DD-PBE0": 1.31, "HISS": 1.23, "HSE06, relaxed": 1.53}, "that_level_with_the_lower_of_H⁻_and_a_hydroxyl_beside_two_trapped_electrons_eV": {"r²SCAN": 1.17, "HSE06": 0.98, "DD-PBE0": 0.73, "HISS": 0.61, "HSE06, relaxed": 0.93}, "methods_agree_on_that_one's_sign": true, "note_on_it": "In r²SCAN it rests on a shallow trap, whose electrons the band may take in a larger cell.", "diffusivity": {"100 °C": {"log10_of_D_in_cm²/s": {"r²SCAN": -17.4, "HSE06": -17.8, "DD-PBE0": -17.7, "HISS": -19.6, "HSE06, relaxed": -17.3}, "range_in_decades": 2.3, "log10_of_D_at_the_edge": "the same", "proton's_over_deuteron's_in_r²SCAN": 1.6}, "200 °C": {"log10_of_D_in_cm²/s": {"r²SCAN": -14.1, "HSE06": -14.2, "DD-PBE0": -14.2, "HISS": -15.5, "HSE06, relaxed": -13.8}, "range_in_decades": 1.7, "log10_of_D_at_the_edge": "the same", "proton's_over_deuteron's_in_r²SCAN": 1.7}, "300 °C": {"log10_of_D_in_cm²/s": {"r²SCAN": -11.9, "HSE06": -12.0, "DD-PBE0": -12.0, "HISS": -12.9, "HSE06, relaxed": -11.7}, "range_in_decades": 1.3, "log10_of_D_at_the_edge": "the same", "proton's_over_deuteron's_in_r²SCAN": 1.6}, "400 °C": {"log10_of_D_in_cm²/s": {"r²SCAN": -10.4, "HSE06": -10.4, "DD-PBE0": -10.5, "HISS": -11.1, "HSE06, relaxed": -10.2}, "range_in_decades": 0.9, "log10_of_D_at_the_edge": "the same", "proton's_over_deuteron's_in_r²SCAN": 1.6}}, "Arrhenius_fit_of_D": {"activation_energy_eV": {"r²SCAN": 1.16, "HSE06": 1.22, "DD-PBE0": 1.21, "HISS": 1.41, "HSE06, relaxed": 1.19}, "log10_of_D0_in_cm²/s": {"r²SCAN": -1.7, "HSE06": -1.3, "DD-PBE0": -1.4, "HISS": -0.5, "HSE06, relaxed": -1.2}}, "notes": ["The defect was undone at 34 minima of charge +1, and the film gained under 0.05 eV at each.", "The last stage ended with some hops still worth trying.", "At 1 of the converged sites and tops the run in relaxed HSE06 failed or moved away, so the HSE06 single point stands in, plus the others' mean change on relaxing."], "run_times": ["rough r²SCAN relaxations of a search, in our DFT code, 40 runs (150 atoms): 31 to 320 s each on 4 vCPUs (AMD EPYC, Intel Xeon).", "rough r²SCAN searches for saddles, from guesses or nudged elastic bands, with their descents, in our DFT code, 376 runs (151 atoms): 61 to 3,338 s each on 4 vCPUs (AMD EPYC, Intel Xeon).", "r²SCAN relaxation and single point, in our DFT code, 7 runs (151 atoms): 148 to 654 s each on 8 vCPUs (AMD EPYC, Intel Xeon).", "single points in HSE06, DD-PBE0, HISS, with the search for lower states, in our DFT code, 24 runs (151 atoms): 35 to 77 s each on one H100.", "HSE06 relaxation and single point, in our DFT code, 7 runs (151 atoms): 21 to 40 s each on one H100.", "the whole cell's rough r²SCAN force constants, by finite differences, in our DFT code, 22 runs (151 atoms): 104 to 152 s each on one H100.", "r²SCAN saddle search and single point, in our DFT code, 17 runs (151 atoms): 173 to 638 s each on 8 vCPUs (AMD EPYC, Intel Xeon).", "HSE06 saddle search and single point, in our DFT code, 17 runs (151 atoms): 28 to 57 s each on one H100.", "the molecule H₂ in each method, in our DFT code (2 atoms): 105 s on 8 vCPUs (AMD EPYC)."]}